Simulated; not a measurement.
{"formula": "Zr2Cr3Si", "space_group": "Cmcm", "property": "orbital make-up of the electronic states", "method": {"name": "r²SCAN, with Löwdin's projections of the states", "program": "our DFT code", "known_error": "In our tests on 61 crystals, our DFT code and VASP agreed within 0.05 eV on a centre and 1 point on a share nine times in ten, but another choice of orbitals often changes a share by 10 to 60% of itself, and typically moves a centre by 0.1 eV, or by 0.3 for an early metal's d and 0.7 for a metal's p."}, "notes": ["Our DFT code projects the states on free atoms' orbitals, made orthogonal by Löwdin's method, and our own script averages over energy, so counts and shares are approximate.", "A shell's centre is the mean energy of the middle 80% of its filled states, over all its element's atoms, and its marks are the means around their 10% and 90% points. Its count includes its share of the bonds, so a formally empty shell has one too.", "Energies are from the Fermi level, and states are counted down to −17 eV. A shell may have gaps between its marks, so its centre is a mean and needn't be a level. Weight in a distant band can pull a mark far out, and the centre too.", "Densities of states are of both spins, and are converged to about 5%, except beside narrow peaks and in dips. Those at the Fermi level are averaged over about 0.1 eV, so beside a steep edge they take in its tail.", "The rest of the states lies in shells that aren't named, such as most elements' outer s, or in no orbital, as between the atoms. Most metals' empty p shells aren't projected on, so their neighbours' counts and shares take in part of that weight.", "The remaining notes are on the crystal's structure and ground state.", "r²SCAN puts the magnetic metals Cr, Fe and Co too low in energy beside many of their compounds, so one that has been made can seem unstable, most of all where that element is among its competing phases.", "A non-collinear magnetic order, of which none was calculated, may be lower.", "r²SCAN can give a metal moments that are too large, or that the real one lacks, and can choose the wrong order.", "r²SCAN's large moments on Cr made several metals' volumes over 5% too large in our tests."], "structure": {"cell": {"a": 5.393, "b": 8.705, "c": 8.362}, "sites": [["Zr", "8f", 0, 0.3356, 0.0576], ["Cr", "4c", 0, 0.8272, 0.25], ["Cr", "8g", 0.2475, 0.587, 0.25], ["Si", "4a", 0, 0, 0]], "relaxed_in": "r²SCAN", "starting_structure": "a calculated one from the Alexandria database"}, "values": {"filled_shells": {"Zr 4d": {"electrons_per_atom": 3.1, "centre_eV": -1.81, "lower_mark_eV": -4.2, "upper_mark_eV": -0.4}, "Cr 3d": {"electrons_per_atom": 5.0, "centre_eV": -2.01, "lower_mark_eV": -3.6, "upper_mark_eV": -0.7}, "Si 3p": {"electrons_per_atom": 3.2, "centre_eV": -3.37, "lower_mark_eV": -5.2, "upper_mark_eV": -1.0}}, "states_at_the_fermi_level_per_eV_per_atom": 0.69, "mean_states_per_eV_per_atom_in_ranges_from_the_fermi_level": {"−1.5 to 0 eV": 0.97, "−0.3 to 0 eV": 0.71, "0 to 0.3 eV": 0.84, "0 to 1.5 eV": 0.82}, "shares_at_the_fermi_level_percent": {"Cr 3d": 45, "Zr 4d": 37, "Si 3p": 4, "the rest": 14}, "states_at_the_fermi_level_per_eV_per_atom_of_its_element": {"Zr 4d": 0.76, "Cr 3d": 0.62, "Si 3p": 0.17}}, "ground_state": {"method": "r²SCAN", "program": "our DFT code", "energy_above_hull_meV_per_atom": 208, "magnetic_order": "ferrimagnetic"}, "notes_on_the_results": {"notes": ["Within 1.5 eV of the Fermi level the density of states, per eV and atom and averaged over about 0.1 eV, is highest (1.25) at the upper end of that range. Within 1.5 eV of the Fermi level it is lowest (0.54) at +0.90 eV.", "The remaining notes are on the crystal's structure and ground state.", "The crystal's relaxation began in space group P6_3/mmc with 12 atoms in the primitive cell, and didn't keep that symmetry."]}, "run_times": {"this_property": ["Our DFT code, r²SCAN single point with density of states (12 atoms, 320 k-points, 1,568-point k-mesh for the density of states, spin-polarised): 58 s on 16 vCPUs (AMD EPYC)."]}}